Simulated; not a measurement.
{"formula": "MgHf2O5", "space_group": "Cmcm", "property": "point defect", "of": {"defect": "Cl on O's site", "site": ["O", "4c", 0, 0.7717, 0.25]}, "method": {"name": "HSE06 supercell at one k-point, with the atoms held where r²SCAN left them after a search in PBEsol, and corrected for its size", "program": "VASP 6.6.1, with our DFT code for the band gap and the permittivities, and pydefect 0.10.1 for the correction", "known_error": "Twenty donors' levels were 0.13 eV from measured ones on average, but the eight deeper than 0.1 eV were 0.3 off and the worst 1.2."}, "notes": ["The study in r²SCAN has these doubts. A charge more negative than −1 would be unusual for this defect, and isn't counted. Its last electrons may be trapped on the host's atoms beside it. Whether a charge more negative than −1 is stable isn't known, since that turns on an energy that this method can't give. The hybrid ran only on its structures, so a level beside a charge of −2 isn't settled here either.", "Only the nearest neighbours are listed, so longer bonds may be left out.", "The remaining notes are on the crystal's structure and ground state.", "The gap in r²SCAN is typically 20 to 30% too narrow, by our tests."], "caution": "Some of these results are doubtful; see the notes after them.", "structure": {"cell": {"a": 3.953, "b": 10.297, "c": 10.407}, "sites": [["Mg", "4c", 0, 0.1854, 0.25], ["Hf", "8f", 0, 0.1369, 0.5684], ["O", "4c", 0, 0.7717, 0.25], ["O", "8f", 0, 0.0491, 0.1136], ["O", "8f", 0, 0.3063, 0.0672]], "relaxed_in": "r²SCAN", "starting_structure": "a guess, made by putting other elements into another crystal's structure, and relaxing or resizing it with learned potentials"}, "values": {"host_band_gap_eV": 6.45, "stable_charges": [1, 0, -1], "further_charges_may_be_stable": true, "transition_levels": [{"charges": "+1/0", "above_valence_band_eV": 5.4, "below_conduction_band_eV": 1.05}, {"charges": "0/-1", "above_valence_band_eV": 5.91, "below_conduction_band_eV": 0.55}]}, "ground_state": {"method": "r²SCAN", "program": "our DFT code", "energy_above_hull_meV_per_atom": 42, "magnetic_order": "none"}, "notes_on_the_results": {"notes": ["Charges from +1 to −3 were calculated, in a supercell of 80 atoms whose images lie 10.3 Å apart. There, at one mean-value k-point, away from Γ, VASP relaxed 23 defect structures with PBEsol, and then, with r²SCAN, the best at each charge that the defect held. A relaxation stops, often at its first step in the second functional, once it is predicted to gain under 4 meV more in the first or 8 meV in the second, and that gain is counted. One that runs out of steps may have up to 50 meV left. The size correction (after Kumagai and Oba) uses a static permittivity of 11.0 to 13.0 by axis. Of three sites it is on the one that is lowest at a charge of +1, by 0.13 and 1.48 eV in PBEsol. Its other charges were started only there, and on another site its levels may differ.", "VASP then ran HSE06 on five of the defect's structures and on the perfect cell, with the atoms held. Those are the states that were stable in r²SCAN or might become so, and the hybrid hasn't tested any other charge. The valence-band top is the perfect cell's highest level, moved by r²SCAN's step from its k-point to the true top, and the gap of 6.5 eV is HSE06's by our DFT code. These values leave out spin–orbit coupling, which hardly changes the ground state's gap.", "As the Fermi level rises through the gap, the defect's charge seems to go from +1 to 0, then −1, then −2. (+1/0) lies 5.40 eV above the valence-band top and 1.05 eV below the conduction-band bottom. (0/−1) lies 5.91 eV above the valence-band top and 0.55 eV below the conduction-band bottom. (−1/−2) isn't settled, and came out 6.44 eV above the valence-band top and 0.02 eV below the conduction-band bottom.", "Counting from the valence-band top, the study from r²SCAN's energies, in the same gap, has (+1/0) at 5.26 eV; (0/−1) at 5.84 eV; (−1/−2) at 6.29 eV. Not all of that study's levels are settled.", "At a charge of +1, it has 2 Mg at 2.43 Å, 2 Hf at 2.62 Å and 4 O at 2.93 Å, where O had 2 Hf at 2.11 Å, 2 Mg at 2.17 Å and 4 O at 2.77 Å, and lies 0.6 Å off the site. At a charge of 0, with one unpaired electron and 83% of the atoms' spin on two Hf, it has 2 Mg at 2.40 Å and 2 Hf at 2.70 Å, where O had 2 Hf at 2.11 Å and 2 Mg at 2.17 Å, and lies 1.0 Å off the site. At a charge of −1, it has 2 Mg at 2.40 Å and 2 Hf at 2.73 Å, where O had 2 Hf at 2.11 Å and 2 Mg at 2.17 Å, and lies 1.2 Å off the site. At a charge of −2, with one unpaired electron and 79% of the atoms' spin on two Hf, it has 2 Mg at 2.38 Å and 2 Hf at 2.77 Å, where O had 2 Hf at 2.11 Å and 2 Mg at 2.17 Å, and lies 1.3 Å off the site.", "That near the conduction-band bottom, and at so high a charge, (−1/−2) may not lie in the gap at all, given the error of the correction for the cell's size.", "HSE06 often makes so wide a gap too narrow, by a few tenths of an eV or, in the widest, by over 2 eV, so levels may lie further from one edge or both than is given, and one just inside the true gap may be missed."]}, "run_times": {"this_property": ["Our DFT code, r²SCAN single point (16 atoms, 48 k-points): 11 s on 4 vCPUs (AMD EPYC).", "Our DFT code, HSE06 single point with band energies (16 atoms, 24 k-points, bands at 2 k-points): 48 s on 16 vCPUs (AMD EPYC).", "Our DFT code, r²SCAN single point with band energies (16 atoms, 96 k-points, bands at 4 k-points): 11 s on 4 vCPUs (AMD EPYC).", "Our DFT code, r²SCAN DFPT Γ-point phonons, permittivity and Born charges with their ground state (16 atoms, 48 k-points, further k-points of its own for the field's response): 34 s on 16 vCPUs (AMD EPYC).", "pydefect, finite-size charge corrections, 28 runs: 2 to 3 s each on 4 vCPUs (AMD EPYC), summing to 75 s.", "Its runs, timed or not, include those on the perfect crystal, and the semilocal search for the defect's structures."]}}